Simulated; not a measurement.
{"formula": "Zr2PtAl", "space_group": "Amm2", "property": "Bader charges", "method": {"name": "r²SCAN, with Bader's analysis of the density", "program": "our DFT code", "known_error": "In our tests on over 100 crystals, our DFT code's and VASP's mean charges of an element differed by 0.01 e in the median, and by about 0.3 e at most, in perchlorates, where our DFT code's match a calculation with all the electrons."}, "notes": ["Sites are numbered by element in the order of the structure's list, and are given only where an element's atoms differ by 0.05 e or more.", "A Bader charge is not an oxidation state: in a salt it's usually smaller, and in an alloy it also counts how the atoms share the space.", "Our own script averages the atoms' charges, and gives any maximum of the density on a bond between two like atoms of a non-metal or metalloid to those atoms.", "Electrons between the atoms, as in an electride, count as an atom's unless the density has a maximum there.", "The values leave out spin–orbit coupling."], "values": {"mean_charges_e": {"Zr": 1.42, "Pt": -2.66, "Al": -0.18}, "charges_of_unlike_sites_e": {"Zr1": 1.31, "Zr2": 1.53}, "mean_basin_volumes_Å3": {"Zr": 15.8, "Pt": 28.8, "Al": 17.3}}, "structure": {"cell": {"a": 4.204, "b": 3.508, "c": 10.539}, "sites": [["Zr", "2a", 0, 0, 0], ["Zr", "2b", 0.5, 0, 0.3017], ["Pt", "2a", 0, 0, 0.7271], ["Al", "2b", 0.5, 0, 0.5756]], "relaxed_in": "r²SCAN", "starting_structure": "a calculated one from the Alexandria database"}, "ground_state": {"method": "r²SCAN", "program": "our DFT code", "energy_above_hull_meV_per_atom": 95, "magnetic_order": "none"}, "run_times": {"this_property": ["Our DFT code, r²SCAN single point with Bader charges (4 atoms, 2,700 k-points): 19 s on 4 vCPUs (AMD EPYC)."]}}